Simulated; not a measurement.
{"material": "amorphous SiO₂/largely crystalline HfO₂ with an oxide layer of 50% Cs and 50% Tl", "family": "dipole layers between amorphous silica and largely crystalline hafnia", "design": {"dopant": "Tl", "codopant": "Cs", "share": 50}, "added_cations_1e14_per_cm2": {"Cs": 3.63, "Tl": 3.63}, "method": "Learned potentials made this structure. NEP89 quenched the two films, and PET-MAD relaxed them, and then, with every mass set to 25 u, melted the middle of the stack at 5000 K, held it at 3200 K for 4.5 ps, cooled it to 1400 K in 9 ps and then to 100 K, and relaxed it. r²SCAN at 500 eV (PAW, Γ point, dipole correction) then relaxed it for up to 12 steps, towards 0.12 eV/Å. Atoms tagged 0 stayed where the potentials put them, and those tagged 2 moved as one body. The undoped stacks' and crystalline oxides' values were calculated beforehand in the DFT code, with the same PAW files. A threshold shift is the vacuum step of a blank, which is the same stack with a layer of HfO₂, less this stack's.", "check_against_measurements": "This method missed its check: for six elements, differences between mean shifts were 0.32 V off, where 0.25 was allowed and predicting no change gives 0.44. That supports a large change's direction, and not its size. The other quantities are unchecked. No measured shift was compared for Cs. No measured shift was compared for Tl.", "limits": "There is no silicon channel, gate metal or fixed charge, and the layer was put at the interface by hand. The potentials have no explicit long-range electrostatics. PET-MAD's energies favour large dipoles more than r²SCAN's do, so it probably exaggerates differences between layers. The slab's free faces can set its gap. The melt's height is fixed by an assumed volume for each oxide, which the added thickness mostly repeats.", "note": "This is one small glass. Its step scatters from glass to glass by 0.6 to 1.2 V, depending on the layer, so only the mean of many is a prediction. A state's shares are as the DFT code divides it among the atoms, and another division would give other shares.", "zero_of_the_shifts": "The blank only adds HfO₂ to HfO₂, which should shift nothing, yet its vacuum step lies 0.26 ± 0.05 V from that of the stack with no layer, for an unknown cause. So the zero of these shifts is unsure by about that much, and those from the blank were mostly more negative than the measured ones.", "threshold_shift_of_all_cells_V": {"mean": -1.722, "standard_error": 0.103, "cells": 122, "mean_from_the_stack_with_no_layer": -1.457}, "r2SCAN": {"vacuum_step_hafnia_less_silica_eV": 0.546, "slab_gap_eV": 3.354, "highest_filled_state_shares": {"Si": 0.0, "O": 0.64, "Hf": 0.03, "Tl": 0.31, "Cs": 0.02}, "lowest_empty_state_shares": {"Si": 0.01, "O": 0.32, "Hf": 0.06, "Tl": 0.5, "Cs": 0.1}, "threshold_shift_V": -2.463, "largest_force_left_eV_per_angstrom": 0.145, "dopants": {"Cs": {"effective_coordination_number": 3.74, "oxygen_bond_angstrom": 2.939, "share_of_its_oxygens_on_Si": 0.38, "share_of_its_oxygens_on_Hf": 0.62}, "Tl": {"effective_coordination_number": 3.06, "oxygen_bond_angstrom": 2.556, "share_of_its_oxygens_on_Si": 0.27, "share_of_its_oxygens_on_Hf": 0.73}}, "Si_O_Si_bridges": 47, "oxygens_on_one_Si": 2, "O_O_bonds": 0}, "structure_from_the_learned_potentials": {"cell_angstrom": [10.5, 10.5, 30.0], "elements": "Si Si O O Si O Si O O O O O Si O O O Si O O O O Si O O Si O O O O O Si O O O O O O Si O O Si O O O Si O O O O O O Si O Si O O O Si O Si Si O Si Si Si Si Si O Si O Si O O O O Hf O Hf O O Hf O O Hf Hf Hf O Hf Hf O Hf O O O O O O O O Hf Hf O O O Hf Hf O Hf O O O O O Hf O O Hf Hf O O O Hf O O O O O Hf O O O Hf Hf O O O O Hf Hf Hf O O O O Tl O O Cs Tl Tl O O Tl Cs Cs Cs", "tags": "111011001010100101001111001110011000111011100111001000000111101000000110222122221111121121111222212122212212221121122211112111211122212211212121111111111111", "positions_angstrom": [[9.728, 7.526, 11.757], [9.955, 4.612, 11.402], [9.449, 7.595, 10.167], [8.092, 8.083, 7.868], [0.214, 2.875, 9.162], [8.371, 7.679, 12.638], [3.524, 4.917, 7.894], [3.116, 3.634, 6.949], [1.982, 9.534, 10.594], [4.098, 6.416, 5.402], [4.085, 3.185, 11.48], [0.769, 2.7, 5.973], [1.504, 9.71, 12.169], [2.774, 8.664, 6.372], [2.64, 6.227, 7.535], [7.654, 1.428, 9.826], [5.498, 5.743, 6.034], [0.212, 4.298, 9.99], [1.29, 6.825, 5.446], [4.812, 10.078, 5.966], [4.363, 8.387, 10.297], [4.439, 4.574, 10.687], [10.404, 6.039, 12.062], [3.973, 0.46, 10.966], [6.309, 0.128, 6.16], [5.06, 5.32, 7.541], [7.092, 9.542, 14.17], [4.318, 5.966, 11.531], [3.398, 4.623, 9.463], [6.863, 2.955, 7.603], [2.055, 2.389, 6.929], [5.169, 2.019, 9.359], [2.519, 9.426, 13.339], [10.346, 6.828, 7.787], [1.585, 2.335, 8.487], [8.13, 5.674, 8.881], [0.822, 0.73, 12.442], [7.484, 0.883, 11.352], [6.112, 1.606, 11.882], [6.619, 6.899, 5.978], [10.241, 1.771, 11.86], [10.339, 1.753, 10.252], [6.573, 6.844, 10.542], [3.594, 10.123, 8.401], [2.75, 7.057, 6.141], [8.332, 4.742, 11.257], [5.991, 4.4, 10.197], [7.314, 9.784, 11.483], [6.418, 1.572, 5.401], [9.166, 7.465, 5.546], [8.738, 1.328, 12.27], [3.431, 10.082, 6.795], [10.021, 4.987, 6.036], [7.791, 7.989, 6.261], [2.642, 0.963, 6.431], [6.151, 4.342, 5.427], [6.517, 0.387, 7.745], [5.181, 7.342, 11.231], [0.218, 8.675, 12.274], [3.478, 9.731, 9.987], [4.808, 1.831, 10.922], [9.66, 3.036, 7.956], [7.255, 5.402, 10.211], [9.029, 7.041, 8.707], [10.364, 6.546, 6.176], [6.956, 3.012, 5.97], [6.589, 1.735, 8.631], [8.534, 3.008, 5.574], [9.867, 3.431, 6.381], [10.379, 3.344, 12.368], [7.153, 8.778, 12.795], [7.341, 9.453, 5.708], [5.992, 7.427, 24.593], [8.384, 9.176, 22.586], [3.185, 0.426, 24.54], [5.597, 3.989, 19.436], [5.663, 2.177, 22.782], [9.801, 0.423, 23.071], [5.992, 0.427, 24.593], [3.135, 9.178, 22.584], [0.368, 7.457, 18.955], [1.564, 5.668, 18.792], [1.815, 7.497, 20.505], [2.85, 2.209, 20.494], [0.35, 3.98, 19.012], [7.136, 9.176, 24.17], [4.276, 7.398, 20.977], [8.139, 2.137, 20.413], [4.55, 7.427, 23.066], [4.221, 2.362, 18.956], [2.962, 9.212, 20.441], [9.465, 2.026, 18.902], [6.73, 2.371, 18.83], [5.663, 5.676, 22.781], [3.134, 2.178, 22.584], [0.743, 0.423, 24.596], [3.134, 5.68, 22.584], [7.096, 8.524, 18.619], [8.433, 3.928, 24.545], [8.248, 5.65, 20.481], [1.888, 5.674, 24.171], [5.992, 3.928, 24.595], [0.413, 9.175, 22.783], [6.814, 5.617, 18.933], [7.137, 5.676, 24.172], [1.888, 2.174, 24.171], [0.21, 3.776, 17.041], [7.137, 2.176, 24.172], [0.742, 3.925, 24.599], [3.183, 3.926, 24.539], [7.004, 7.373, 20.888], [4.266, 0.509, 20.841], [8.384, 2.178, 22.587], [5.65, 7.348, 19.438], [1.679, 9.414, 18.785], [3.184, 7.427, 24.542], [9.8, 7.424, 23.072], [4.551, 3.928, 23.067], [4.501, 9.103, 19.085], [9.541, 3.907, 20.806], [7.023, 3.909, 20.833], [2.861, 5.715, 20.413], [0.412, 5.675, 22.784], [5.257, 0.333, 17.075], [9.648, 9.273, 18.979], [9.553, 7.406, 20.851], [0.412, 2.175, 22.786], [5.403, 0.633, 19.014], [4.289, 3.956, 20.97], [1.745, 0.429, 20.874], [0.744, 7.424, 24.596], [1.889, 9.173, 24.17], [9.8, 3.924, 23.072], [7.05, 0.301, 20.24], [8.433, 7.427, 24.546], [8.433, 0.425, 24.544], [9.515, 5.73, 18.889], [8.2, 9.066, 20.376], [4.552, 0.428, 23.068], [0.355, 0.428, 19.431], [5.662, 9.177, 22.78], [9.495, 0.44, 20.973], [8.384, 5.679, 22.586], [4.329, 5.701, 18.956], [8.648, 2.847, 16.634], [0.244, 7.519, 16.991], [1.503, 2.082, 18.912], [1.004, 5.55, 14.977], [4.756, 0.164, 14.042], [8.427, 6.693, 16.816], [5.677, 8.04, 12.604], [1.787, 3.954, 20.617], [7.449, 10.178, 16.669], [2.926, 2.449, 16.453], [3.398, 8.349, 16.535], [0.077, 9.811, 15.273]]}, "structure_after_r2SCAN": {"cell_angstrom": [10.5, 10.5, 30.0], "elements": "Si Si O O Si O Si O O O O O Si O O O Si O O O O Si O O Si O O O O O Si O O O O O O Si O O Si O O O Si O O O O O O Si O Si O O O Si O Si Si O Si Si Si Si Si O Si O Si O O O O Hf O Hf O O Hf O O Hf Hf Hf O Hf Hf O Hf O O O O O O O O Hf Hf O O O Hf Hf O Hf O O O O O Hf O O Hf Hf O O O Hf O O O O O Hf O O O Hf Hf O O O O Hf Hf Hf O O O O Tl O O Cs Tl Tl O O Tl Cs Cs Cs", "tags": "111011001010100101001111001110011000111011100111001000000111101000000110222122221111121121111222212122212212221121122211112111211122212211212121111111111111", "positions_angstrom": [[9.723, 7.521, 11.742], [9.943, 4.606, 11.406], [9.467, 7.599, 10.147], [8.092, 8.083, 7.868], [0.212, 2.865, 9.169], [8.341, 7.684, 12.576], [3.524, 4.917, 7.894], [3.116, 3.634, 6.949], [1.98, 9.536, 10.621], [4.098, 6.416, 5.402], [4.083, 3.17, 11.472], [0.769, 2.7, 5.973], [1.489, 9.71, 12.204], [2.774, 8.664, 6.372], [2.64, 6.227, 7.535], [7.68, 1.449, 9.793], [5.498, 5.743, 6.034], [0.206, 4.29, 9.992], [1.29, 6.825, 5.446], [4.812, 10.078, 5.966], [4.337, 8.361, 10.25], [4.442, 4.553, 10.684], [10.39, 6.033, 12.055], [3.998, 0.438, 10.95], [6.309, 0.128, 6.16], [5.06, 5.32, 7.541], [7.153, 9.625, 14.029], [4.325, 5.953, 11.506], [3.404, 4.613, 9.454], [6.863, 2.955, 7.603], [2.055, 2.389, 6.929], [5.173, 2.014, 9.357], [2.479, 9.409, 13.383], [10.346, 6.828, 7.787], [1.585, 2.335, 8.487], [8.13, 5.674, 8.881], [0.833, 0.742, 12.454], [7.483, 0.868, 11.31], [6.144, 1.623, 11.843], [6.619, 6.899, 5.978], [10.231, 1.745, 11.856], [10.35, 1.736, 10.247], [6.549, 6.838, 10.49], [3.594, 10.123, 8.401], [2.75, 7.057, 6.141], [8.32, 4.738, 11.248], [5.989, 4.387, 10.18], [7.289, 9.767, 11.343], [6.418, 1.572, 5.401], [9.166, 7.465, 5.546], [8.737, 1.273, 12.241], [3.431, 10.082, 6.795], [10.021, 4.987, 6.036], [7.791, 7.989, 6.261], [2.642, 0.963, 6.431], [6.151, 4.342, 5.427], [6.517, 0.387, 7.745], [5.165, 7.337, 11.196], [0.192, 8.686, 12.249], [3.466, 9.724, 9.996], [4.818, 1.813, 10.93], [9.66, 3.036, 7.956], [7.245, 5.398, 10.204], [9.029, 7.041, 8.707], [10.364, 6.546, 6.176], [6.956, 3.012, 5.97], [6.589, 1.735, 8.631], [8.534, 3.008, 5.574], [9.867, 3.431, 6.381], [10.34, 3.323, 12.359], [7.125, 8.812, 12.694], [7.341, 9.453, 5.708], [4.681, 6.652, 24.176], [7.073, 8.4, 22.169], [1.873, -0.349, 24.124], [4.297, 3.209, 19.021], [4.352, 1.401, 22.365], [8.49, -0.353, 22.654], [4.68, -0.348, 24.177], [1.824, 8.402, 22.167], [-0.958, 6.667, 18.603], [0.243, 4.894, 18.364], [0.511, 6.725, 20.09], [1.573, 1.431, 20.07], [-0.959, 3.168, 18.634], [5.824, 8.4, 23.754], [2.965, 6.635, 20.541], [6.849, 1.375, 20.012], [3.239, 6.651, 22.65], [2.933, 1.57, 18.503], [1.67, 8.435, 19.998], [8.181, 1.26, 18.505], [5.451, 1.599, 18.441], [4.352, 4.9, 22.364], [1.823, 1.402, 22.167], [-0.569, -0.352, 24.18], [1.823, 4.904, 22.168], [5.815, 7.733, 18.215], [7.121, 3.152, 24.128], [6.927, 4.863, 20.072], [0.576, 4.898, 23.755], [4.68, 3.152, 24.178], [-0.899, 8.4, 22.367], [5.503, 4.846, 18.528], [5.826, 4.9, 23.755], [0.576, 1.399, 23.754], [-1.074, 2.948, 16.643], [5.825, 1.4, 23.755], [-0.569, 3.149, 24.182], [1.871, 3.151, 24.123], [5.692, 6.598, 20.49], [2.977, -0.261, 20.407], [7.073, 1.402, 22.17], [4.348, 6.569, 19.036], [0.38, 8.649, 18.356], [1.873, 6.651, 24.126], [8.488, 6.649, 22.655], [3.24, 3.152, 22.65], [3.22, 8.352, 18.634], [8.23, 3.123, 20.396], [5.708, 3.142, 20.428], [1.556, 4.938, 19.987], [-0.899, 4.899, 22.368], [4.198, -0.408, 16.634], [8.35, 8.501, 18.622], [8.249, 6.613, 20.422], [-0.9, 1.399, 22.37], [4.14, -0.14, 18.604], [2.977, 3.171, 20.535], [0.459, -0.353, 20.475], [-0.568, 6.649, 24.179], [0.577, 8.398, 23.754], [8.488, 3.148, 22.656], [5.759, -0.484, 19.82], [7.122, 6.651, 24.129], [7.122, -0.35, 24.127], [8.197, 4.917, 18.475], [6.896, 8.284, 20.012], [3.24, -0.348, 22.652], [-0.924, -0.344, 19.055], [4.351, 8.402, 22.364], [8.183, -0.328, 20.567], [7.073, 4.903, 22.17], [3.017, 4.927, 18.531], [7.324, 2.204, 16.179], [-1.202, 6.748, 16.632], [0.223, 1.288, 18.496], [0.309, 4.891, 15.322], [4.714, 0.356, 14.279], [7.125, 5.852, 16.39], [5.666, 8.046, 12.551], [0.48, 3.173, 20.184], [6.663, 9.456, 16.705], [1.612, 1.434, 15.994], [2.95, 7.742, 15.777], [-0.723, 9.08, 15.223]]}, "run_times": ["melt and quench of 2 cells with the learned potential PET-MAD, 64 runs (156 atoms): 1,880 to 4,487 s each on 4 vCPUs (AMD EPYC, Intel Xeon).", "r²SCAN relaxation, 124 runs (156 atoms): 123 to 1,184 s each on 16 vCPUs (AMD EPYC, Intel Xeon).", "HSE06 single point, 4 runs (156 atoms): 455 to 1,571 s each on 16 vCPUs (AMD EPYC, Intel Xeon)."]}